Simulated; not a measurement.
{"formula": "PdAgSn2", "space_group": "P-3m1", "property": "electric field gradients and quadrupole couplings", "method": {"name": "r²SCAN", "program": "our DFT code", "known_error": "In our tests on 74 crystals, 83 quadrupole couplings of various elements lay typically 10% from the measured ones, and within 25% four times in five, though small ones can be far off."}, "notes": ["The gradients are for atoms at rest. Vzz is the tensor's principal value of largest size. A coupling is the size of eQVzz/h, for the isotope's tabulated quadrupole moment Q (Stone, IAEA, INDC(NDS)-0833, 2021).", "Spin–orbit coupling is left out, which can move the gradients at and beside Sn. In our tests it moved some heavy elements' by next to nothing, and Bi's in Bi₂Se₃ by over half.", "The gradient at Pd is what is left of large parts that cancel. In our repeats of gradients over 0.3 × 10²¹ V/m² that passed our other checks, our DFT code's and VASP's sizes differed by over a quarter at 3 of 36 sites of Pd and 12 of 55 of Pt."], "caution": "Some of these results are doubtful; see the notes after them.", "values": {"sites": {"Pd": {"Vzz_1e21_V_per_m2": -4.18, "asymmetry": 0.0, "Vzz_axis": "along c (towards a neighbouring Ag)", "isotope": "105Pd", "quadrupole_coupling_size_MHz": 66.8, "highest_NQR_line_MHz": 20.0}, "Ag": {"Vzz_1e21_V_per_m2": -8.77, "asymmetry": 0.0}, "Sn": {"Vzz_1e21_V_per_m2": 5.22, "asymmetry": 0.0}}}, "structure": {"cell": {"a": 4.203, "c": 5.634}, "sites": [["Pd", "1a", 0, 0, 0], ["Ag", "1b", 0, 0, 0.5], ["Sn", "2d", "1/3", "2/3", 0.2228]], "relaxed_in": "r²SCAN", "starting_structure": "a guess, made by putting other elements into another crystal's structure, and relaxing or resizing it with learned potentials"}, "ground_state": {"method": "r²SCAN", "program": "our DFT code", "energy_above_hull_meV_per_atom": 45, "magnetic_order": "none"}, "notes_on_the_results": {"notes": ["By Löwdin's projections, Pd's d orbitals hold 9.34 electrons, and dxy + dx²−y² − (dxz + dyz)/2 − dz² is −0.03, with z along the axis of Vzz. These counts move charge from anions to cations, so they compare only between sites with like neighbours, and to about 0.03 electron. A positive imbalance makes Vzz more positive, but uneven p orbitals, which aren't counted, often outweigh it.", "At Ag and Sn, a coarser mesh of k-points may change the gradient by up to a quarter, or by 0.04 × 10²¹ V/m² where it is small."]}, "run_times": {"this_property": ["Our DFT code, r²SCAN single point with electric field gradients, 2 runs (4 atoms): 11 s (5,445 k-points) and 13 s (13,122 k-points) on 16 vCPUs (AMD EPYC).", "Our DFT code, r²SCAN single point (4 atoms, 2,916 k-points): 33 s on 4 vCPUs (AMD EPYC).", "Together these used 8.6 vCPU-minutes."]}}